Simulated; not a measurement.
{"what": "The least recoil energy that knocks SiF₂(OH) off a surface, as in sputtering and in the ion step of plasma atomic layer etching", "surface": "bare α-quartz SiO₂(0001), closed by siloxane bridges, then modified (added HF: 10 in the cell, or 7.0 per nm²)", "kick": "It's given to the group SiF₂(OH), led by its Si, along the outward normal. All its atoms get the same velocity, whereas a real collision usually hits one. Of a recoil of the Si alone, only 34% would be the motion of the group as a whole, so its threshold could be quite different.", "series": "Other records change the material, its ending, the modifier, its coverage, the kicked atoms or the angle.", "method": "Born–Oppenheimer molecular dynamics in plane-wave PAW DFT, with r²SCAN in VASP, a cutoff of 400 eV and no dipole correction. It has Γ alone, Gaussian smearing of 0.08 eV, whose free energy it follows, and the PAW files F, H, O and Si.", "search": "The kicked atoms are given one common velocity, and the rest start still, at 0 K. Velocity Verlet moves them on VASP's forces, with no thermostat and a time step that keeps each move under about 0.1 Å. As bonds stretch, the electrons are solved again from spin-polarised starts, and a lower state is taken. A trial near the threshold then goes back to about where that state became the lower. The energy that it still gains is added to the outward motion of the kicked atoms and their ligands. A trial ends once the leading atom has turned back, or has come clear, with whatever it carries, by 2.5 Å more than the covalent radii's sum and at least 4 Å, or by 0.8 Å less once it's over the whole slab and pulled by under 0.2 eV/Å. One that does neither in 1.6 ps or 700 steps, or that nears the slab's next image, counts as not leaving. One that is clear counts as leaving if it has energy to spare. That is its kinetic energy along the normal, less the binding that remains and the numerical drift of the total energy, of which a hot molecule, or one with atoms that weren't kicked, is charged only its rise's share. The binding comes from the slab and the fragment calculated apart, each neutral and as it stands. Kicks are tried until one that takes it off and one that doesn't lie within 6%. That assumes that a stronger kick never does less, which can fail where the atom runs into others or can take them with it.", "limits": "This is one site and one direction, and counts only the first flight. What leaves is taken to be neutral, and the electrons stay in their lowest state that was found. Their total spin is free to change, which a real flight may be too quick for, and would then cost more. There are no vibrations, which would spread the threshold, and no spin–orbit coupling, which would lower it for a heavy open-shell atom. It isn't the ion energy at which sputtering begins, since an ion passes on only part of its energy, and that has to be turned outwards.", "check_against_measurements": "Three thresholds in r²SCAN were checked against electron-beam damage. A threshold's largest part is the energy to free an atom, which was checked by 24 elements' cohesive energies, without zero-point or spin–orbit terms. In r²SCAN those are a mean of 0.36 eV (6%) off, and the differences between elements 0.51 eV (25%), of which 94% have the right sign. The three thresholds meet the marks that were set beforehand, and those differences miss theirs, of 20%. Neither check has a surface of this sort, so it's unchecked.", "slab": "F₁₀H₂₄O₇₇Si₃₅, over 144 Å². The slab was cut from the bulk crystal, with five planes of Si. Its lowest layers are held at the bulk's places, and their cut bonds are capped with OH. Its top was annealed with the learned potential PET-MAD-S 1.6, and r²SCAN+rVV10 then chose among several forms. Of the surface before its modification: Its highest filled level lies at its back. The modified layer is the lowest, in r²SCAN+rVV10 in our DFT code, of those that learned potentials proposed after 9,849 trial structures. A plasma leaves a layer that is less ordered, and often thicker. Its lattice is r²SCAN+rVV10's, from our DFT code. Its free atoms were relaxed in r²SCAN in VASP, to a largest force of 0.02 eV/Å.", "threshold_in_r²SCAN": {"no_threshold": "The search was stopped unfinished, for want of computing time. A kick of 11.76 eV took the Si off, as SiF₂O(OH). One of 9.41 eV didn't."}, "the_kicked_atoms": {"about": "In r²SCAN, before the kick. Bonds are judged by distance, up to 1.25 times the covalent radii's sum, but none is counted between a compound's cations, and only one for an H on a non-metal. Bader's charges scatter by about 0.1 e between like atoms.", "kicked_mass_Da": 83.1, "depth_of_the_Si_under_the_highest_atom_Å": 2.26, "bonds_to_the_rest_Å": {"Si–O": [1.6]}, "bonds_within_the_group_Å": {"Si–O": [1.59], "Si–F": [1.58, 1.59], "O–H": [0.96]}, "Bader_charges_e": {"the_kicked_Si": 3.25, "the_whole_group": 0.8, "mean_of_the_atoms_that_hold_it": {"O": -1.62}}, "the_slab's_gap_on_these_k_points_eV": 6.52}, "frozen_removal_energy": {"about": "The energy to take the kicked atoms far away with every atom frozen, theirs and the slab's, as single points on the r²SCAN structure. The slab and the free atoms are each neutral, and each the lowest that a few starting spins led to. The other methods start from r²SCAN's electronic states, and only rVV10 has long-range dispersion. Nothing relaxes, so it's more than a desorption energy.", "eV": {"r²SCAN": 6.51, "r²SCAN+rVV10": 6.8, "PBEsol": 6.5, "RPBE": 5.49, "HSE06": 6.27}, "the_methods": "agree that it costs energy", "spread_eV": 1.31, "spread_%_of_r²SCAN's": 20.1, "moments_in_r²SCAN_μB": {"free SiF₂(OH)": 1, "the slab that is left": 1.0}}, "trials_in_r²SCAN": [{"kick_eV": 9.41, "outcome": "the Si turned back", "after_fs": 130, "steps_calculated": 87, "highest_rise_of_the_group's_centre_Å": 2.17, "drift_of_the_total_energy_%_of_the_kick": 3.1}, {"kick_eV": 11.76, "outcome": "SiF₂O(OH) leaves", "after_fs": 358, "steps_calculated": 241, "highest_rise_of_the_group's_centre_Å": 5.53, "kinetic_energy_along_the_normal_eV": 0.49, "binding_that_remains_eV": 0.46, "spare_eV": 0.05, "gained_by_changes_of_spin_state_eV": 0.04, "drift_of_the_total_energy_%_of_the_kick": -0.6}], "the_slowest_flight_that_left": {"about": "In r²SCAN, after the kick of 11.76 eV. The rise, the kinetic energy and the pull are along the normal, for the centre of mass of the kicked atoms with any ligands that hung on them, less any that have broken away. Their moment is that within the PAW spheres, which hold only part of it.", "columns": ["fs", "rise_Å", "kinetic_energy_eV", "the_cell's_potential_energy_eV", "pull_back_eV_per_Å", "moment_μB"], "rows": [[10.3, 0.52, 9.76, 1.64, 5.29, 0.0], [22.3, 1.04, 6.87, 3.45, 5.52, 0.0], [35.8, 1.53, 4.18, 5.34, 5.64, 0.0], [56.02, 2.02, 1.43, 6.84, 4.45, 0.0], [87.52, 2.52, 0.87, 9.17, 1.88, 0.02], [122.02, 3.01, 0.8, 8.18, 2.2, 0.04], [165.52, 3.51, 0.46, 8.07, -0.44, 0.04], [207.52, 4.01, 0.62, 8.9, -0.17, 0.03], [257.02, 4.51, 0.48, 8.9, 0.33, 0.03], [302.02, 5.01, 0.42, 8.31, 1.65, 0.05], [356.02, 5.51, 0.44, 8.46, -0.42, 0.04]], "hardest_pull_eV_per_Å": 5.8, "at_a_rise_of_Å": 1.62, "as_SiF₂O(OH)_comes_clear": {"angle_from_the_normal_deg": 47, "kinetic_energy_of_its_sideways_motion_eV": 0.55, "kinetic_energy_of_its_rotation_and_vibration_eV": 0.14, "kinetic_energy_of_the_slab_eV": 2.07, "largest_move_of_an_atom_of_the_slab_Å": 1.82}}, "tests_of_the_method": {"The frozen removal energy in r²SCAN on a shifted 2×2 mesh": {"eV": 6.51, "difference_eV": 0.0, "difference_%": 0.0}}, "structure": {"about": "In Å, with atoms counted from 0.", "cell": [[12.878, 0.0, 0.0], [-6.439, 11.153, 0.0], [0.0, 0.0, 25.4]], "symbols": ["Si", "Si", "Si", "Si", "Si", "Si", "Si", "O", "O", "O", "O", "O", "O", "O", "O", "O", "O", "O", "O", "O", "O", "Si", "Si", "Si", "Si", "Si", "Si", "Si", "O", "O", "O", "O", "O", "O", "O", "O", "O", "O", "O", "O", "O", "O", "H", "H", "H", "H", "H", "H", "H", "H", "H", "H", "H", "H", "H", "H", "O", "O", "Si", "O", "O", "Si", "O", "O", "Si", "O", "H", "O", "O", "Si", "O", "O", "Si", "O", "O", "Si", "O", "F", "O", "O", "Si", "O", "O", "Si", "O", "O", "Si", "O", "O", "O", "Si", "O", "O", "Si", "O", "O", "Si", "O", "F", "O", "O", "Si", "O", "O", "Si", "O", "O", "Si", "O", "F", "O", "O", "Si", "O", "O", "Si", "O", "O", "Si", "O", "O", "O", "Si", "O", "O", "Si", "O", "O", "Si", "O", "H", "H", "F", "H", "H", "F", "H", "H", "F", "H", "F", "F", "H", "F", "F", "H"], "positions": [[-0.493, 2.562, 3.098], [-1.413, 7.342, 3.098], [4.106, 0.968, 3.098], [3.186, 5.748, 3.098], [2.267, 10.528, 3.098], [7.786, 4.155, 3.098], [6.866, 8.935, 3.098], [0.478, 3.7, 3.697], [-0.442, 8.48, 3.697], [5.077, 2.107, 3.697], [4.157, 6.887, 3.697], [9.677, 0.514, 3.697], [8.757, 5.293, 3.697], [-5.042, 10.073, 3.697], [-2.709, 11.097, 4.291], [2.81, 4.724, 4.291], [1.891, 9.504, 4.291], [7.41, 3.131, 4.291], [6.49, 7.911, 4.291], [-0.869, 1.538, 4.291], [-1.789, 6.317, 4.291], [-3.974, 10.299, 4.89], [1.545, 3.926, 4.89], [0.625, 8.706, 4.89], [6.144, 2.333, 4.89], [5.224, 7.113, 4.89], [10.744, 0.739, 4.89], [-3.054, 5.519, 4.89], [0.299, 1.628, 2.0], [-0.621, 6.408, 2.0], [4.898, 0.035, 2.0], [3.978, 4.815, 2.0], [3.058, 9.595, 2.0], [8.578, 3.222, 2.0], [7.658, 8.001, 2.0], [-1.658, 3.46, 2.441], [-2.578, 8.24, 2.441], [2.942, 1.867, 2.441], [2.022, 6.647, 2.441], [7.541, 0.274, 2.441], [6.621, 5.054, 2.441], [5.701, 9.833, 2.441], [0.004, 0.703, 2.009], [-0.916, 5.483, 2.009], [-1.836, 10.263, 2.009], [3.683, 3.89, 2.009], [2.764, 8.669, 2.009], [8.283, 2.296, 2.009], [7.363, 7.076, 2.009], [10.314, 3.192, 2.192], [-3.484, 7.972, 2.192], [2.035, 1.599, 2.192], [1.115, 6.379, 2.192], [6.634, 0.006, 2.192], [5.714, 4.786, 2.192], [4.794, 9.565, 2.192], [2.033, 2.536, 5.549], [-4.668, 11.153, 6.075], [1.734, 1.469, 6.735], [0.277, 1.725, 7.381], [2.83, 1.63, 7.915], [-0.483, 2.555, 8.539], [0.473, 3.704, 9.149], [2.834, 6.433, 12.915], [-2.031, 0.605, 10.304], [-0.879, 1.59, 9.77], [2.101, 5.991, 12.45], [1.111, 7.308, 5.522], [-5.597, 15.934, 6.074], [0.815, 6.258, 6.716], [-0.623, 6.523, 7.392], [1.929, 6.43, 7.875], [-1.386, 7.364, 8.541], [-0.419, 8.508, 9.157], [0.925, 4.555, 11.649], [-3.041, 5.581, 10.352], [-1.783, 6.383, 9.762], [-3.86, 6.538, 11.347], [6.623, 0.93, 5.519], [-0.064, 9.56, 6.087], [6.327, -0.111, 6.721], [4.89, 0.146, 7.403], [7.435, 0.093, 7.888], [4.132, 0.958, 8.578], [5.085, 2.138, 9.178], [8.631, 3.221, 12.845], [3.449, -0.589, 11.252], [3.828, -0.019, 9.809], [5.705, 5.712, 5.524], [-0.978, 14.334, 6.087], [5.411, 4.662, 6.719], [3.961, 4.879, 7.387], [6.523, 4.863, 7.879], [3.214, 5.727, 8.544], [4.196, 6.85, 9.144], [4.592, 7.905, 11.57], [1.565, 3.881, 10.321], [2.786, 4.763, 9.77], [2.172, 2.468, 10.719], [4.794, 10.485, 5.504], [-1.949, 19.099, 6.057], [4.449, 9.427, 6.679], [2.979, 9.701, 7.279], [5.503, 9.557, 7.881], [2.305, 10.526, 8.49], [3.319, 11.609, 9.115], [5.133, 10.431, 10.809], [0.715, 8.661, 10.28], [1.93, 9.517, 9.699], [1.261, 7.235, 10.701], [10.321, 4.118, 5.51], [3.611, 12.738, 6.081], [10.011, 3.071, 6.701], [8.553, 3.334, 7.334], [11.098, 3.247, 7.883], [7.833, 4.173, 8.509], [8.82, 5.279, 9.133], [10.397, 4.326, 11.174], [6.241, 2.278, 10.278], [7.434, 3.176, 9.719], [9.397, 8.897, 5.509], [2.691, 17.526, 6.085], [9.088, 7.863, 6.716], [7.648, 8.152, 7.374], [10.199, 8.039, 7.876], [6.853, 8.956, 8.533], [7.762, 10.165, 9.084], [10.152, 8.993, 11.325], [5.259, 7.104, 10.335], [6.493, 7.932, 9.738], [7.44, 10.604, 9.886], [9.488, 8.318, 11.511], [5.707, 2.906, 11.627], [7.693, 3.451, 12.792], [8.692, 2.27, 12.674], [0.17, 9.318, 11.599], [-0.04, 4.569, 11.73], [3.201, 5.774, 13.517], [6.834, 0.869, 10.69], [3.908, 7.415, 12.106], [5.802, 5.696, 10.843], [-2.794, 1.298, 11.521], [4.754, 9.64, 11.244], [1.944, -0.24, 11.632], [4.336, 0.177, 12.313], [9.768, 3.877, 11.801]], "held_atoms": [0, 1, 2, 3, 4, 5, 6, 7, 8, 9, 10, 11, 12, 13, 14, 15, 16, 17, 18, 19, 20, 21, 22, 23, 24, 25, 26, 27, 28, 29, 30, 31, 32, 33, 34, 35, 36, 37, 38, 39, 40, 41, 42, 43, 44, 45, 46, 47, 48, 49, 50, 51, 52, 53, 54, 55], "kicked_atoms": [86, 127, 131, 143, 144], "direction_of_the_kick": [0, 0, 1], "moves_of_over_0.2_Å_by_the_end_of_the_trial_at_11.76_eV": {"O 59": [-0.15, 0.04, -0.2], "O 60": [-0.12, -0.19, 0.01], "O 62": [0.12, -0.19, -0.09], "O 63": [0.26, -0.09, 0.06], "H 66": [0.27, -0.12, 0.09], "Si 72": [-0.08, -0.19, 0.1], "O 73": [-0.14, -0.31, 0.39], "Si 75": [-0.16, -0.26, 0.08], "O 76": [-0.39, -0.42, -0.37], "O 78": [-0.38, -0.09, 0.15], "Si 80": [-0.21, -0.18, 0.16], "O 81": [-0.18, -0.38, 0.26], "O 82": [-0.16, -0.12, 0.09], "Si 83": [-0.47, -0.55, 0.14], "O 84": [-0.52, -1.05, 0.72], "O 85": [0.93, 0.0, 0.92], "Si 86": [1.73, 2.69, 5.56], "O 87": [1.28, 1.97, 5.41], "O 94": [0.14, -0.14, 0.09], "O 105": [-0.22, 0.1, 0.15], "Si 107": [0.02, -0.17, 0.2], "F 109": [0.13, -0.17, 0.05], "O 113": [-0.13, -0.22, 0.07], "Si 115": [-0.27, -0.39, 0.09], "O 116": [-0.3, -0.82, 0.55], "O 117": [0.12, 0.17, 0.33], "Si 118": [-0.48, -0.25, 0.19], "O 119": [-0.78, -0.55, -0.43], "O 127": [1.75, 2.8, 6.11], "H 131": [3.27, 3.36, 6.34], "F 132": [-0.64, 0.38, -0.53], "H 133": [1.12, 0.19, 1.42], "H 134": [0.77, 0.0, 1.26], "F 135": [0.06, -0.22, 0.25], "H 137": [0.37, -0.09, -0.01], "F 138": [-0.14, 0.26, 0.66], "F 140": [0.18, 0.01, 0.17], "F 143": [1.84, 2.91, 5.69], "F 144": [1.98, 3.02, 4.76], "H 145": [0.36, 0.1, 0.45]}}, "run_times": ["r²SCAN relaxation in VASP (146 atoms): 1,476 s on 32 vCPUs (AMD EPYC).", "single point in VASP (r²SCAN), 5 runs (140 to 146 atoms): 85 to 496 s each on 32 vCPUs (AMD EPYC, Intel Xeon).", "single points of a free atom or molecule in VASP, in several spin states (r²SCAN), 2 runs (5 to 6 atoms): 61 to 77 s each on 16 vCPUs (AMD EPYC).", "a leg of a r²SCAN trajectory in VASP, 13 runs (146 atoms): 1,291 to 4,990 s each on 32 vCPUs (AMD EPYC, Intel Xeon).", "single points in VASP (r²SCAN, r²SCAN+rVV10, PBEsol, RPBE), 2 runs (141 to 146 atoms): 200 to 250 s each on 32 vCPUs (AMD EPYC).", "single points of a free atom or molecule in VASP, in several spin states (r²SCAN, r²SCAN+rVV10, PBEsol, RPBE) (5 atoms): 77 s on 16 vCPUs (Intel Xeon).", "r²SCAN single point in VASP, with Bader's charges by critic2 (146 atoms): 108 s on 32 vCPUs (Intel Xeon).", "single points in VASP (r²SCAN, HSE06), 2 runs (141 to 146 atoms): 624 to 1,267 s each on 32 vCPUs (Intel Xeon).", "single points of a free atom or molecule in VASP, in several spin states (r²SCAN, HSE06) (5 atoms): 79 s on 16 vCPUs (Intel Xeon)."]}